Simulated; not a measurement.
{"formula": "K2MgH2F2", "space_group": "I4/mmm", "property": "relaxed structure and formation energy", "method": {"name": "r²SCAN", "program": "dft", "known_error": "On compounds other than oxides and halides in our tests, it missed measured formation enthalpies by 0.06 eV per atom and volumes by 1.6% on average. Its competing phases and elements may have used any of our builds. Put on one zero, their energies agreed within 0.13 meV per atom in nine of ten, but about one magnetic run in fifty ended in another state."}, "notes": ["A learned potential took the relaxation's first steps, and DFT finished it. No distortion of lower symmetry was looked for, except any that an order of spins or orbitals brings, so the crystal may be unstable against one.", "The hull is built from a list of measured and predicted phases of these elements, in the same method. Most of those were relaxed by a learned potential and then loosely by DFT, which in a few left the potential's cell as it was.", "The formation energy leaves out zero-point energy, which matters with so much hydrogen.", "The formation energy is relative to bcc K, hcp Mg, H₂ molecules and F₂ molecules.", "Our list of phases has no other structure of this formula, so none was compared.", "The gap in r²SCAN is typically 20 to 30% too narrow, by our tests."], "values": {"formation_energy_eV_per_atom": -1.854, "energy_above_hull_meV_per_atom": 22, "cohesive_energy_eV_per_atom": 3.26, "band_gap_eV": 4.01, "gap_is_direct": false, "least_direct_gap_eV": 4.03, "density_g_per_cm3": 2.32, "volume_Å3_per_atom": 14.56, "magnetic_order": "none", "dimensions_of_bonding": 3, "is_polar": false, "nearest_neighbours_Å": {"Mg–H": 1.96, "Mg–F": 2.02, "K–F": 2.64}, "neighbours": {"K": "5 F (1 at 2.64 and 4 at 2.77 Å) and 4 H at 2.79 Å", "Mg": "4 H at 1.96 Å and 2 F at 2.02 Å (F–Mg–F 180°) [MgH₄F₂ octahedron]", "H": "2 Mg at 1.96 Å (180° apart) and 4 K at 2.79 Å", "F": "1 Mg at 2.02 Å and 5 K (1 at 2.64 and 4 at 2.77 Å)"}, "shortest_distances_of_other_pairs_Å": {"K–Mg": 3.41, "K–K": 3.85, "Mg–Mg": 3.92}, "lowest_mixture_of_other_formulas": [{"formula": "KMgF3", "space_group": "Pm-3m", "share_of_atoms": 0.476, "formation_energy_eV_per_atom": -3.577, "structure_is_from": "the Materials Project"}, {"formula": "K2MgH4", "space_group": "I4/mmm", "share_of_atoms": 0.333, "formation_energy_eV_per_atom": -0.352, "structure_is_from": "the Materials Project"}, {"formula": "KH", "space_group": "Fm-3m", "share_of_atoms": 0.191, "formation_energy_eV_per_atom": -0.292, "structure_is_from": "the Materials Project"}], "energy_above_that_mixture_meV_per_atom": 22}, "structure": {"cell": {"a": 3.916, "c": 13.29}, "sites": [["K", "4e", 0, 0, 0.3508], ["Mg", "2a", 0, 0, 0], ["H", "4c", 0, 0.5, 0], ["F", "4e", 0, 0, 0.1518]], "relaxed_in": "r²SCAN", "before_relaxation": {"source": "a calculated one from the Alexandria database", "space_group": "I4/mmm", "cell": {"a": 3.975, "c": 13.46}, "sites": [["K", "4e", 0, 0, 0.3518], ["Mg", "2a", 0, 0, 0], ["H", "4c", 0, 0.5, 0], ["F", "4e", 0, 0, 0.1517]]}}, "notes_on_the_results": {"notes": ["Through its 4 H and 2 F, Mg shares corners with 4 Mg (Mg–H–Mg 180°). That count leaves out K.", "No moments survive from a start with parallel spins.", "The band gap is indirect, from Γ to the zone-boundary point k = (0, 0, 1). The least direct gap lies at the zone-boundary point k = (0, 0, 1). Here k is in the reciprocal axes of the conventional cell."]}, "run_times": {"relaxation_and_ground_state": ["The learned potential PET-MAD, first guess at the structure, which DFT may not use (7 atoms): 11 s on 4 vCPUs (AMD EPYC).", "r²SCAN single point, 2 runs (7 atoms): 5 s (400 k-points) and 8 s (100 k-points, spin-polarised) on 4 vCPUs.", "r²SCAN relaxation (7 atoms, 100 k-points, 4 steps): 6 s on 4 vCPUs (Intel Xeon).", "r²SCAN single point with band energies, 2 runs (7 atoms, 100 k-points): 4 s (bands at 60 k-points) and 5 s (bands at 6 k-points) on 4 vCPUs.", "Together these used 2.6 vCPU-minutes."]}}